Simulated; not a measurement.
{"formula": "As2Te3", "space_group": "C2/m", "property": "a dopant's or impurity's charge states, levels and formation energy", "of": {"defect": "Ti on As's site", "site": ["As", "4i", 0.2951, 0, 0.8586]}, "series": ["Guests on As's site in As2Te3 (C2/m)", "Ti on As's site in different crystals"], "results": {"r²SCAN+rVV10": {"method": {"name": "r²SCAN+rVV10 supercell at one k-point, searched from several starting structures in PBEsol, corrected for its size, and set against HSE06's band edges, with the energies of the states that are stable or nearly so from a larger supercell of 100 atoms at four k-points", "program": "VASP 6.6.1 for the supercells and the alignment of the band edges, and our DFT code for the host's permittivities, gap in HSE06 and competing phases, with our own scripts for the search, the relaxations and the size correction", "known_error": "As it's run here, against 45 measured levels of 3d metals on a site (19 in Si or Ge), this method was 0.21 eV off on average, or 17% of the gap (101% at worst), and mostly too high, where guessing mid-gap is 24% off. Any that it didn't find in the gap (8) count as at its edge. That missed our pass mark, since it often mistook the change from one guest to another. As it's run here, 30 levels of 3d metals were 0.19 eV from measured ones on average, or 22% of their mean depth, and mostly too high. Any that it didn't find in the gap (1) count as at its edge. For impurities of all sorts it missed our pass mark in Ge, since it lacked over a fifth of the levels and it often mistook the change from one guest to another: 29 levels were 24% of the gap off on average, and mostly too high. The tests of the method as it's run here weren't blind: the calculation, and our rules for which values count, were refined after results on those cases had been seen, though nothing was fitted to them. With earlier builds and no larger supercell, a blind test passed our mark on 28 levels of Ti to Cu, nearly all in tetrahedral semiconductors, whose depths were 0.18 eV from measured ones on average (21% of the mean depth), though both in gaps of over 3.5 eV were 0.8 eV too high. Formation energies were checked only for 8 interstitial 3d metals in Si, and were 0.43 eV (16%) from measured ones on average, and mostly too low.", "formation_energies": "They are VASP's, all lowered by 0.02 eV, which is our DFT code's difference from it on single points at a charge of +1, each with its own elements. That is because VASP's PAW files here are lighter."}, "values": {"host_band_gap_in_HSE06_eV": 0.76, "stable_charges": [1, 0], "transition_levels": [{"charges": "+1/0", "above_valence_band_eV": 0.6, "below_conduction_band_eV": 0.16}], "formation_energy_with_fermi_level_at_valence_band_top_eV": {"+1": -0.06, "0": 0.54, "-1": 1.58, "-2": 2.52}, "formation_energy_with_fermi_level_in_mid_gap_eV": 0.32, "growth_for_these_energies": {"favours_the_defect": "most", "chemical_potentials_from_elements_at_0_K_eV": {"Ti": -2.48, "As": 0.0}, "in_equilibrium_with": ["elemental As", "solid TiTe₂ from the Materials Project"]}, "unpaired_electrons": {"+1": 0, "0": 1}, "further_charges_may_be_stable": true}, "bader_charges": {"method": "Bader's partition of r²SCAN+rVV10's density in our DFT code, on VASP's structures and spins, in units of e. They are usually much smaller than formal charges.", "by_the_cell's_charge": {"+1": {"guest": 1.51, "atom_that_it_replaces": 0.23, "nearest_neighbours": [{"element": "Te", "count": 6, "mean_charge": -0.32, "in_the_perfect_crystal": -0.12}]}, "0": {"guest": 1.42, "atom_that_it_replaces": 0.23, "nearest_neighbours": [{"element": "Te", "count": 6, "mean_charge": -0.34, "in_the_perfect_crystal": -0.12}]}}}, "second_code": {"method": "Our DFT code repeated the stable states in r²SCAN+rVV10 as single points on VASP's structures and spins, with its own PAW files and its own energies of the elements. It then searched each for a lower electronic state, with the spin free and the atoms held. The structures, the band edges, any change in a larger supercell and any hydrogen-like estimate are taken from the first calculation, so those aren't checked.", "levels_above_valence_band": {"(+1/0)": {"VASP_eV": 0.6, "dft_eV": 0.58, "difference_as_percent_of_the_gap": -3.0}}, "formation_energy_from_the_elements_in_mid_gap": {"VASP_eV": -2.14, "dft_eV": -2.16, "difference_as_percent": -0.9}, "search_by_charge": {"+1": "It found no state more than 0.05 eV lower.", "0": "It found no state more than 0.05 eV lower."}}}, "HSE06": {"method": {"name": "HSE06 supercell at one k-point, with the atoms relaxed from where r²SCAN+rVV10 left them after a search in PBEsol, and also from where the other hybrid did, and corrected for its size, with r²SCAN+rVV10's changes of energy in a larger supercell of 100 atoms at four k-points", "program": "Our DFT code, after the semilocal runs in VASP 6.6.1, with our own scripts for the search, the relaxations and the size correction", "known_error": "As it's run here, against 45 measured levels of 3d metals on a site (19 in Si or Ge), this method was 0.18 eV off on average, or 16% of the gap (101% at worst), where guessing mid-gap is 24% off. Any that it didn't find in the gap (7) count as at its edge. That missed our pass mark, since it often mistook the change from one guest to another. As it's run here, 30 levels of 3d metals were 0.18 eV from measured ones on average, or 21% of their mean depth. Any that it didn't find in the gap (5) count as at its edge. For impurities of all sorts it missed our pass mark in Ge, since it lacked over a fifth of the levels and it often mistook the change from one guest to another: 30 levels were 24% of the gap off on average, and mostly too high. The tests of the method as it's run here weren't blind: the calculation, and our rules for which values count, were refined after results on those cases had been seen, though nothing was fitted to them."}, "values": {"host_band_gap_eV": 0.73, "stable_charges": [1, 0], "transition_levels": [{"charges": "+1/0", "above_valence_band_eV": 0.31, "below_conduction_band_eV": 0.42}], "capture_of_a_carrier": {"charge_before": 1, "captures": "electron", "zero_phonon_line_eV": 0.42, "relaxation_energy_eV": 0.18, "mean_phonon_energy_meV": 16, "huang_rhys_factor": 10.9, "classical_barrier_to_nonradiative_capture_eV": 0.08, "emission_peak_if_radiative_eV": 0.24, "emission_width_at_300_K_eV": 0.23}, "further_charges_may_be_stable": true}}, "DD-RSH-CAM": {"method": {"name": "DD-RSH-CAM supercell at one k-point, with the atoms relaxed from where r²SCAN+rVV10 left them after a search in PBEsol, and also from where the other hybrid did, and corrected for its size, with r²SCAN+rVV10's changes of energy in a larger supercell of 100 atoms at four k-points", "program": "Our DFT code, after the semilocal runs in VASP 6.6.1, with our own scripts for the search, the relaxations and the size correction", "known_error": "As it's run here, against 42 measured levels of 3d metals on a site (19 in Si or Ge), this method was 0.23 eV off on average, or 19% of the gap (89% at worst), where guessing mid-gap is 24% off. Any that it didn't find in the gap (7) count as at its edge. That missed our pass mark, since it often mistook the change from one guest to another. It gave no value for 3 more. As it's run here, 27 levels of 3d metals were 0.44 eV from measured ones on average, or 51% of their mean depth. We count that as a miss. Any that it didn't find in the gap (7) count as at its edge. It gave no value for 3 more, which may be the harder ones. For impurities of all sorts it missed our pass mark in Ge, since it lacked over a fifth of the levels and it often mistook the change from one guest to another: 30 levels were 23% of the gap off on average, and mostly too high. The tests of the method as it's run here weren't blind: the calculation, and our rules for which values count, were refined after results on those cases had been seen, though nothing was fitted to them."}, "values": {"host_band_gap_eV": 0.61, "stable_charges": [1, 0], "transition_levels": [{"charges": "+1/0", "above_valence_band_eV": 0.1, "below_conduction_band_eV": 0.5}], "further_charges_may_be_stable": true}}}, "formation_energy_from_the_elements_in_mid_gap": {"about": "The guest comes from its element at 0 K, and any atom that it replaces returns to its own, so no compound limits their chemical potentials. The Fermi level is in the middle of HSE06's gap, and each method has its own lowest charge there. The elements have r²SCAN's structures and magnetic orders in each method, but for weak moments and moves worth under 0.05 eV, and any change that r²SCAN found in a larger supercell is added in each. Unless it's noted otherwise, the r²SCAN and rev-vdW-DF2 values are VASP's, shifted by our DFT code's difference from it on single points in r²SCAN. The HSE06 value comes from the same code and supercells as its levels, with no dispersion forces. The rev-vdW-DF2 value comes from single points in VASP on r²SCAN's structures and spins, at each charge within 0.5 eV of the lowest in r²SCAN. HSE06's and rev-vdW-DF2's formation energies haven't been checked against measurements. The charge in mid-gap is +1 in r²SCAN+rVV10, 0 in HSE06, +1 in rev-vdW-DF2. HSE06's value rests on elemental Ti, and a hybrid is poorly suited to a metal with partly filled d bands.", "r²SCAN+rVV10": {"program": "VASP, shifted towards our DFT code", "charge": 1, "energy_eV": -2.16}, "HSE06": {"program": "our DFT code", "charge": 0, "energy_eV": -2.33, "by_charge_with_fermi_level_at_valence_band_top_eV": {"+1": -2.65, "0": -2.33}}, "rev-vdW-DF2": {"program": "VASP, shifted towards our DFT code", "charge": 1, "energy_eV": -1.79}, "agreement": {"on_the_sign": "they agree", "spread_eV": 0.54, "spread_as_percent_of_the_mean_size": 26}}, "explaining_quantities": {"about": "These are for the first supercell, and the charges that came out stable, except those whose energy is only an estimate. Each functional relaxes from the last one's structure, and stops once it's predicted to gain under 8 meV more (16 in r²SCAN, after its first step), so distances may be a few hundredths of an Å off its own minimum, or still the last one's. One k-point can split bonds that should be equal, by as much as 6% for a soft centre in a narrow gap, and so a splitting of that size doesn't show a real distortion. A guest's move off its site may be false too. Orbitals are Kohn–Sham ones at the supercell's one k-point, which misses the band edges, and count from that functional's own valence-band top with no correction for the cell's charge, so they aren't transition levels. The nearest atoms needn't all be bonded.", "host_band_edges_on_r²SCAN+rVV10's_structure_with_the_mean_potentials_aligned": {"r²SCAN+rVV10": {"valence_band_top_eV": 0.0}, "HSE06": {"valence_band_top_eV": -0.15, "conduction_band_bottom_eV": 0.61}}, "host_static_permittivity_in_r²SCAN_principal_values": [21.2, 119.8, 139.8], "r²SCAN+rVV10": {"moments_and_shares": "within VASP's atomic spheres", "nearest_atoms_of_the_replaced_atom_Å": {"Te": [2.73, 2.83, 2.83, 2.92, 2.92, 3.0]}, "by_charge": {"+1": {"nearest_atoms_Å": {"Te": [2.82, 2.82, 2.83, 2.86, 2.86]}, "guest_off_its_site_Å": 0.11, "largest_move_of_a_host_atom_Å": 0.37, "the_cell's_moment_μB": 0, "highest_filled_orbital": {"eV": -0.18, "percent_on_the_guest": 4}, "lowest_empty_orbital": {"eV": 0.68, "percent_on_the_guest": 25}}, "0": {"nearest_atoms_Å": {"Te": [2.81, 2.83, 2.83, 2.83, 2.85]}, "guest_off_its_site_Å": 0.12, "largest_move_of_a_host_atom_Å": 0.26, "the_cell's_moment_μB": 1, "moment_on_the_guest_μB": 0.78, "highest_filled_orbital": {"eV": 0.35, "percent_on_the_guest": 66}, "lowest_empty_orbital": {"eV": 0.62, "percent_on_the_guest": 14}}}}, "HSE06": {"moments_and_shares": "Hirshfeld's and Voronoi's, in our DFT code", "nearest_atoms_of_the_replaced_atom_Å": {"Te": [2.7, 2.82, 2.82, 2.91, 2.92, 2.99]}, "by_charge": {"+1": {"nearest_atoms_Å": {"Te": [2.78, 2.81, 2.81, 2.85, 2.84]}, "guest_off_its_site_Å": 0.08, "largest_move_of_a_host_atom_Å": 0.39, "the_cell's_moment_μB": 0, "highest_filled_orbital": {"eV": -0.2, "percent_on_the_guest": 2}, "lowest_empty_orbital": {"eV": 0.98, "percent_on_the_guest": 8}}, "0": {"nearest_atoms_Å": {"Te": [2.82, 2.84, 2.85, 2.85, 2.86]}, "guest_off_its_site_Å": 0.14, "largest_move_of_a_host_atom_Å": 0.3, "the_cell's_moment_μB": 1, "moment_on_the_guest_μB": 0.94, "highest_filled_orbital": {"eV": -0.12, "percent_on_the_guest": 12}, "lowest_empty_orbital": {"eV": 0.91, "percent_on_the_guest": 3}}}}, "DD-RSH-CAM": {"moments_and_shares": "Hirshfeld's and Voronoi's, in our DFT code", "nearest_atoms_of_the_replaced_atom_Å": {"Te": [2.72, 2.82, 2.82, 2.93, 2.93, 2.99]}, "by_charge": {"+1": {"nearest_atoms_Å": {"Te": [2.76, 2.81, 2.81, 2.85, 2.85]}, "guest_off_its_site_Å": 0.08, "largest_move_of_a_host_atom_Å": 0.39, "the_cell's_moment_μB": 0, "highest_filled_orbital": {"eV": -0.2, "percent_on_the_guest": 2}, "lowest_empty_orbital": {"eV": 0.84, "percent_on_the_guest": 7}}, "0": {"nearest_atoms_Å": {"Te": [2.81, 2.84, 2.87, 2.88, 2.88]}, "guest_off_its_site_Å": 0.15, "largest_move_of_a_host_atom_Å": 0.41, "the_cell's_moment_μB": 1, "moment_on_the_guest_μB": 0.97, "highest_filled_orbital": {"eV": -0.15, "percent_on_the_guest": 3}, "lowest_empty_orbital": {"eV": 0.84, "percent_on_the_guest": 2}}}}}, "structure": {"host": {"relaxed_in": "r²SCAN+rVV10", "relaxed_by": "our DFT code", "cell": {"a": 14.613, "b": 4.022, "c": 9.989, "beta": 94.73}, "sites": [["As", "4i", 0.1175, 0, 0.4386], ["As", "4i", 0.2951, 0, 0.8586], ["Te", "4i", 0.1283, 0, 0.9679], ["Te", "4i", 0.2785, 0, 0.3361], ["Te", "4i", 0.4653, 0, 0.7121]], "starting_structure": "a measured one from the Crystallography Open Database"}, "defect_in_r²SCAN+rVV10": {"supercell_vectors_Å": [[-0.856, 0.0, 9.952], [7.307, -10.054, 0.024], [7.307, 10.054, 0.024]], "the_16_nearest_atoms_from_the_guest_by_charge_Å": {"+1": [["Te", -2.34, -0.01, 1.21], ["Te", 1.08, -1.97, 1.7], ["Te", 1.08, 1.97, 1.7], ["Te", 2.45, -0.01, -1.4], ["Te", -0.87, -2.01, -1.84], ["Te", -0.86, 2.0, -1.85], ["As", -1.36, 2.08, 2.92], ["As", -1.36, -2.08, 2.92], ["As", 1.53, 2.1, -2.93], ["As", 1.52, -2.11, -2.94], ["As", 0.07, -4.18, 0.05], ["As", 0.07, 4.18, 0.05], ["As", -2.22, 0.0, -4.18], ["Te", -2.42, 4.04, 1.15], ["Te", -2.43, -4.04, 1.15], ["Te", -0.6, -0.01, 4.89]], "0": [["Te", -2.46, -0.01, 1.22], ["Te", 2.45, -0.03, -1.37], ["Te", -0.86, -1.99, -1.81], ["Te", -0.91, 1.98, -1.81], ["Te", 0.95, 1.98, 1.79], ["Te", 0.96, -2.0, 1.78], ["As", 1.51, 2.11, -2.83], ["As", -1.55, 1.99, 2.95], ["As", -1.53, -2.02, 2.93], ["As", 1.56, -2.17, -2.85], ["As", -0.05, 4.11, 0.14], ["As", -0.04, -4.13, 0.13], ["As", -2.38, -0.02, -4.17], ["Te", -2.57, 3.99, 1.18], ["Te", -2.56, -4.02, 1.16], ["Te", 2.63, 4.01, -1.27]]}}}, "notes": {"on all the methods": ["Charges from +1 to −2 were calculated, in a supercell of 50 atoms whose images lie 10.0 Å apart. There, at one mean-value k-point, away from Γ, VASP relaxed 109 defect structures with PBEsol, and then, with r²SCAN+rVV10, the best at each charge that the defect held. A relaxation stops, often at its first step in the second functional, once it is predicted to gain under 4 meV more in the first or 8 meV in the second (16 after its first step), and that gain is counted. One that runs out of steps may have up to 50 meV left. The size correction (after Kumagai and Oba) uses a static permittivity of 21 to 140 by axis. Of the structures in PBEsol, 40 began from random distortions on the reported site, at charges of +1, 0, −1 and −2, and nine of these came to no usable end. Where PBEsol left other forms near the best there, the lowest few were relaxed in r²SCAN+rVV10 too. Last, six in PBEsol began from the best structure of a nearby charge. That stage found no clearly lower state that is counted. Since the first supercell's size can decide between close structures, seven more of them, at charges of +1, 0, −1 and −2, were relaxed in r²SCAN+rVV10 in a larger one too. No clearly lower state came of that. Each of two sites of As had its own search through the charges. The numbers here are for the site As2, on which the defect costs least in r²SCAN+rVV10, to within 0.05 eV, at a charge of 0.", "The levels on the other site are only for information, and are from r²SCAN+rVV10's energies in the first supercell, counted from HSE06's valence-band top. On As1 it costs 0.74 eV more in mid-gap, and has (+1/−2) at 0.52 eV.", "The search was cut short on the side of more negative charges, so one that isn't counted may be stable near the conduction band.", "At a charge of −1 the larger supercell changed the energy by far more than is usual, so the two cells may have relaxed to different structures, and the energies and levels there are less sure.", "Only the nearest neighbours are listed, so longer bonds may be left out.", "An element's sites are numbered in the order in which the structure lists them.", "Every value leaves out spin–orbit coupling, which in r²SCAN+rVV10 narrows the host's gap by 0.14 eV (26%).", "The host was relaxed with its symmetry kept. On a coarser k-mesh that both codes took, VASP's gap with the supercell's PAW files differs from our DFT code's in HSE06 by −0.042 eV (−5.5%), and in DD-RSH-CAM by −0.019 eV (−3.1%). The conduction-band bottom is set by our DFT code's gap, so depths below it from VASP's cells would change by as much against VASP's own.", "DD-RSH-CAM's share of exact exchange comes from the electronic permittivity in r²SCAN, and wasn't made self-consistent. Fitted to the screening in the random-phase approximation on r²SCAN's bands, its inverse range is 1.20 Å⁻¹.", "The search can still miss a lower structure. In 91 settled defects of a random sample, twelve further random starting structures at each charge that they held lowered the least energy at some Fermi level by over 0.1 eV in 11, in r²SCAN's first supercell. The median of those falls was 0.4 eV (17% of the gap), and the largest 1.9 eV. Counting unstable charges too, 27 of 424 states fell by over 0.1 eV. This record's values include no such further random structures.", "To scale any error here, 0.1 eV is 13% of this crystal's gap in HSE06. The tests and other runs of ours that the methods' notes cite mostly used earlier builds of the programs."], "on r²SCAN+rVV10": ["Aligned by the mean electrostatic potential, HSE06's valence-band top lies 0.15 eV below r²SCAN+rVV10's, and its conduction-band bottom 0.09 eV above r²SCAN+rVV10's, whose gap is 0.52 eV with the supercell's settings. Unless it is said below, a deep level stays put while those edges move, so its depth changes by that edge's shift.", "With r²SCAN+rVV10, VASP also relaxed the states that are stable or nearly so in a larger supercell, of 100 atoms whose images lie 14.6 Å apart, and corrected them likewise. That changed their energies by +0.28 eV at +1, +0.24 eV at 0, +0.52 eV at −1 and +0.60 eV at −2. In that cell they and the perfect crystal were last relaxed with four k-points in place of one, which by itself changed their energies by up to 0.05 eV, except that a state with a trapped or a widely spread carrier kept one, and takes that change from a state without it. The results include those changes, while the structures and the relaxation that follows a capture are the first cell's. Any other charge takes the change of the nearest one that was repeated. Counting from the valence-band top, the first cell alone gave (+1/0) at 0.65 eV. A still larger cell might move the formation energy by up to as much again, either way.", "No negative state was found to be stable in the gap (though the crossing (0/−1) lies only 0.28 eV inside the conduction band).", "At a charge of 0 the defect can capture a hole from the valence-band top, which frees 0.60 eV. The atoms then move, by 4.7 amu^½ Å in mass-weighted distance, and give 0.15 eV to phonons. Of that relaxation, 0.05 eV is the correction for the cell's size, mostly for the ions' polarisation beyond it. The motion and its forces are only those within the cell. By the forces that set off that motion, the phonons' mean energy is 12 meV. Any error in HSE06's gap passes into these energies. This isn't the light of a transition within Ti's own d or f shells, which wasn't calculated. In our tests of an earlier version of this method in GaN, emission peaks were 0.15 to 0.9 eV too low, or 4 to 26% of its gap. In r²SCAN+rVV10 a larger supercell with four k-points makes the relaxation energy 47% lower. If the defect's level is nearly degenerate, those four can hide a real Jahn–Teller distortion, and that cell's value may itself be too low. Neither cell's value is known to be right. This capture's own is the first cell's, so it and the distance, Huang–Rhys factor, barrier and emission that go with it can't be trusted. The zero-phonon line doesn't depend on it.", "At a charge of −1 at least one starting structure didn't settle, or moved atoms too far out for this cell, and is left out. Where Ti has a partly filled d or f shell, its levels are less sure, since r²SCAN misplaces such a shell.", "With the Fermi level less than 0.06 eV above the valence-band top its energy is below zero, so it would form until it had pushed the Fermi level back.", "At a charge of −2, where it isn't stable, the last carriers may be the band's own, which only so small a cell holds near the defect.", "The chemical potentials rest on energies at 0 K in r²SCAN+rVV10, by our DFT code, of the elements, the host and any competing phases, each relaxed within its symmetry and searched for lower magnetic states in small cells. Those phases were picked from lists of known and predicted crystals by earlier calculations and learned potentials' estimates, so one may have been missed. Unmeasured cells that seem to be only the host with a little of the guest weren't counted."], "on HSE06": ["Our DFT code then relaxed the perfect cell and seven of the defect's structures in HSE06, on the same lattice but without dispersion forces. The perfect cell's atoms moved by up to 0.03 Å, which gained 0.08 eV, and the defect's structures were given the same moves beforehand. The valence-band top and the gap of 0.73 eV are HSE06's by our DFT code for the crystal's own cell, whose atoms were relaxed likewise, but on a k-mesh and with its symmetry kept. That narrowed the gap by 0.03 eV.", "At each structure's end our DFT code searched for a lower electronic state, with the net spin free. The atoms were held in that search, so it can miss a state that is lower only once they have moved. For the states that count it found none more than 0.03 eV lower.", "At a charge of 0 the defect was also relaxed from the structure and spin that it has in DD-RSH-CAM, which gave no clearly lower state that it holds tightly.", "With r²SCAN+rVV10, VASP also relaxed the states that are stable or nearly so in a larger supercell, of 100 atoms whose images lie 14.6 Å apart, and corrected them likewise. That changed their energies by +0.28 eV at +1, +0.24 eV at 0, +0.52 eV at −1 and +0.60 eV at −2. In that cell they and the perfect crystal were last relaxed with four k-points in place of one, which by itself changed their energies by up to 0.05 eV, except that a state with a trapped or a widely spread carrier kept one, and takes that change from a state without it. HSE06 wasn't run in that cell, and its energies at those charges are given the same changes. Any other charge takes the change of the nearest one that was repeated.", "As the Fermi level rises through the gap, the defect's charge goes from +1 to 0. (+1/0) lies 0.31 eV above the valence-band top and 0.42 eV below the conduction-band bottom. No negative state was found to be stable in the gap (though the crossing (0/−1) lies only 0.31 eV inside the conduction band).", "Counting from the valence-band top, the study from r²SCAN+rVV10's energies, in HSE06's gap of 0.76 eV on r²SCAN's structure, has (+1/0) at 0.60 eV.", "The defect's own relaxation in HSE06 gained 0.03 eV at +1, 0.05 eV at 0, 0.05 eV at −1 and 0.05 eV at −2.", "At a charge of +1 the defect can capture an electron from the conduction-band bottom, which frees 0.42 eV. The atoms then move, by 4.3 amu^½ Å in mass-weighted distance, and give 0.18 eV to phonons, so the emission peaks at 0.24 eV. Of that relaxation, 0.04 eV is the correction for the cell's size, mostly for the ions' polarisation beyond it. The motion and its forces are only those within the cell. By the forces that set off that motion, the phonons' mean energy is 16 meV, and so the Huang–Rhys factor is 11. That makes the band 0.13 eV wide at half its height in the cold, and 0.23 eV at 300 K. The two states' parabolas cross 0.08 eV up, which is the classical barrier to capture without light. Any error in HSE06's gap passes into these energies. Stiff modes rule the phonons' mean energy, so the Huang–Rhys factor is a lower bound. This isn't the light of a transition within Ti's own d or f shells, which wasn't calculated. This hybrid's light, as it's calculated here, wasn't checked against measurement. This capture's relaxation rests on one k-point in the first supercell, and has no usable check on more. ", "At a charge of −1 at least one starting structure didn't settle, or moved atoms too far out for this cell, and is left out. Where Ti has a partly filled d or f shell, its levels are less sure, since its starting structures and spins come from semilocal functionals, and a hybrid too can misplace such a shell."], "on DD-RSH-CAM": ["Our DFT code then relaxed the perfect cell and seven of the defect's structures in DD-RSH-CAM, on the same lattice but without dispersion forces. The perfect cell's atoms moved by up to 0.02 Å, which gained 0.01 eV, and the defect's structures were given the same moves beforehand. The valence-band top and the gap of 0.60 eV are DD-RSH-CAM's by our DFT code for the crystal's own cell, whose atoms were relaxed likewise, but on a k-mesh and with its symmetry kept. That hardly changed the gap. DD-RSH-CAM's share of exact exchange falls from 100% at short range to 3% at long range, which is the inverse of the crystal's electronic permittivity, and is half way between at 0.4 Å.", "At each structure's end our DFT code searched for a lower electronic state, with the net spin free. The atoms were held in that search, so it can miss a state that is lower only once they have moved. At a charge of −2 the state that counts is that search's, with one unpaired electron, and lies 0.49 eV below the state with three unpaired electrons from which the search began, which is part of its gain on relaxing.", "At a charge of 0 the defect was also relaxed from the structure and spin that it has in HSE06, which gave no clearly lower state that it holds tightly.", "With r²SCAN+rVV10, VASP also relaxed the states that are stable or nearly so in a larger supercell, of 100 atoms whose images lie 14.6 Å apart, and corrected them likewise. That changed their energies by +0.28 eV at +1, +0.24 eV at 0, +0.52 eV at −1 and +0.60 eV at −2. In that cell they and the perfect crystal were last relaxed with four k-points in place of one, which by itself changed their energies by up to 0.05 eV, except that a state with a trapped or a widely spread carrier kept one, and takes that change from a state without it. DD-RSH-CAM wasn't run in that cell, and its energies at those charges are given the same changes. Any other charge takes the change of the nearest one that was repeated.", "As the Fermi level rises through the gap, the defect's charge goes from +1 to 0. (+1/0) lies 0.10 eV above the valence-band top and 0.50 eV below the conduction-band bottom. No negative state was found to be stable in the gap (though the crossing (0/−1) lies only 0.37 eV inside the conduction band).", "Counting from the valence-band top, the study from r²SCAN+rVV10's energies, in HSE06's gap of 0.8 eV, has (+1/0) at 0.60 eV. That puts (+1/0) 0.16 eV below HSE06's conduction-band bottom.", "The defect's own relaxation in DD-RSH-CAM gained 0.03 eV at +1, 0.09 eV at 0, 0.05 eV at −1 and 0.53 eV at −2.", "At a charge of −1 at least one starting structure didn't settle, or moved atoms too far out for this cell, and is left out. Where Ti has a partly filled d or f shell, its levels are less sure, since its starting structures and spins come from semilocal functionals, and a hybrid too can misplace such a shell.", "The level (+1/0) lies so near the valence-band top that the charge +1 may not be stable."]}, "run_times": ["HSE06 single point, with a search for lower states, in our DFT code, 2 runs (50 atoms): 313 to 1,547 s each on 8 vCPUs (AMD EPYC).", "HSE06 relaxation, with a search for lower states, in our DFT code, 8 runs (50 atoms): 403 to 4,507 s each on 8 vCPUs (AMD EPYC, Intel Xeon).", "HSE06 band edges of the host in our DFT code, 2 runs (10 atoms): 56 to 106 s each on 16 vCPUs (Intel Xeon).", "HSE06 relaxation of the host's own cell in our DFT code (10 atoms): 131 s on 8 vCPUs (Intel Xeon).", "DD-RSH-CAM single point, with a search for lower states, in our DFT code (50 atoms): 713 s on 8 vCPUs (Intel Xeon).", "DD-RSH-CAM relaxation, with a search for lower states, in our DFT code, 9 runs (50 atoms): 490 to 3,892 s each on 8 vCPUs (AMD EPYC, Intel Xeon).", "DD-RSH-CAM band edges of the host in our DFT code, 2 runs (10 atoms): 115 to 121 s each on 16 vCPUs (Intel Xeon).", "DD-RSH-CAM relaxation of the host's own cell in our DFT code (10 atoms): 118 s on 8 vCPUs (Intel Xeon).", "HSE06 single point of a reference in our DFT code, 2 runs (2 atoms): 21 to 73 s each on 8 vCPUs (AMD EPYC, Intel Xeon).", "r²SCAN+rVV10 single point, with a search for lower states, in our DFT code, 3 runs (50 atoms): 56 to 339 s each on 8 vCPUs (AMD EPYC, Intel Xeon).", "r²SCAN+rVV10 single point of a reference in our DFT code, 2 runs (2 atoms): 8 to 9 s each on 8 vCPUs (AMD EPYC, Intel Xeon)."]}